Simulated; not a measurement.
{"material": "PdGe on GaAs(001)", "family": "semiconductors under one contact", "design": {"semiconductor": "GaAs", "face": "(001)", "contact": "PdGe"}, "name": "PdGe on GaAs(001)", "semiconductor": "GaAs", "semiconductor_face": "(001)", "contact": "PdGe", "contact_structure": "MnP type", "contact_space_group": "Pnma", "spin": "none, so any magnetic order is left out", "terminating_element": null, "segregated_element": null, "method": "Periodic cells of alternating semiconductor and contact, each with two interfaces and its own orientation of the contact, which takes the strain. The learned potential PET-MAD chose each cell's endings and arrangement. Our DFT code then relaxed all but the semiconductor's middle in r²SCAN (PAW, 480 eV). A barrier joins r²SCAN's Fermi level to the bulk's HSE06 band edges through the electrostatic potential in that middle, with spin–orbit coupling in the valence edge. It and the interface energy are means of the cell's two interfaces. The interface energy is against the bulk semiconductor and the strained contact, whose strain energy is the learned potential's, at the chemical potentials given, which are in the middle of any range that is left free, and against the pure element for any added atoms. That with no reservoir has each cell at the potentials that favour it least, of those that the two crystals allow. A relaxation has settled once its forces are under 0.12 eV/Å and the next step promises under 0.03 eV, or once they are under 0.35 eV/Å and two steps have gained under 0.03 eV.", "check_against_measurements": {"summary": "The calculated electron barriers were compared with 84 published values, for cleanly laid metals and a few silicides on 16 semiconductors, and their difference between two semiconductors under one contact was 0.42 eV off (root mean square), or 0.38 eV without two partly finished cases. Diamond, SiC, GaN and ZnO were then set aside, as their barriers had been 0.6 to 1.2 eV off in separate checks of changing the contact, and on the other eleven it was 0.30 eV off, against 0.58 eV for predicting none, with barriers that were 0.16 eV too low on average, and nearly 0.4 eV on ZnS, ZnTe and CdTe. The difference between two contacts on one III–V crystal was worse than predicting none, and so was that between two nitrides or other such compounds on Si or Ge. On Ge, counting a later comparison, six of the seven contacts that were calculated under 0.35 eV measure 0.49 to 0.60. The ordered alloys, InAs, GaSb, AlSb, AlP, BP, BAs, BeTe, CdSe, the polar faces of CdS, compound contacts on any of these but Si and Ge, hole barriers, interface energies and the effect of changing the face are unchecked.", "properties": {"electron barrier": {"bar": "missed, with an error in a change of 0.42 eV, against a bar of 0.40 and 1.50 for predicting no change, once two partly finished cases are counted", "least_change_taken_as_resolved": "0.45 eV"}}, "failed": {"a barrier's change between two contacts on one III–V crystal": "an error in a change of 0.22 eV, against a bar of 0.40 and 0.17 for predicting no change", "a barrier's change between two nitrides or other such compounds on Si or Ge": "an error in a change of 0.36 eV, against a bar of 0.40 and 0.26 for predicting no change"}}, "notes": ["arsenic's chemical potential is against its layers as r²SCAN relaxed them, which lie much further apart than in grey arsenic", "every interface is clean and at 0 K; the search lets the outer 3 to 4 Å of each crystal mix, which for a reactive metal can take up most or all of the contact, as that may be only 11 Å thick", "the search is short and can miss the lowest arrangement, and the barriers have no image lowering or band bending", "the k-mesh is shifted to leave out the zone's centre, so states at a band's very edge aren't sampled; a negative barrier means that the Fermi level lies in the band, and its size is rough", "VASP supplied the band edges' small steps from the k-mesh to the true extrema, and the spin–orbit shift"], "electron_barrier_eV": 0.67, "hole_barrier_eV": 0.55, "hse06_band_gap_eV": 1.23, "interface_energy_J_per_m2": 0.83, "interface_energy_with_no_reservoir_J_per_m2": 1.54, "values_are": "means over the cells", "cells_without_a_result": 0, "barrier_standard_error_eV": 0.08, "barrier_standard_error_is": "from the 0.14 eV by which such a contact's cells usually scatter", "chemical_potentials_against_the_elements_eV": {"Ga": -0.45, "As": -0.45, "Pd": -0.42, "Ge": -0.42}, "cells": [{"contact_face": "(001)", "contact_strains_percent": [6.3, -1.8], "area_angstrom2": 64.3, "formula": "As32Ga38Ge30Pd38", "electron_barrier_eV": 0.62, "hole_barrier_eV": 0.61, "interface_energy_J_per_m2": 0.8, "rough_electron_barriers_at_the_semiconductors_upper_and_lower_faces_from_the_field_in_its_middle_eV": [0.54, 0.7], "k_mesh": [6, 2, 1], "largest_force_eV_per_angstrom": 0.067, "relaxation_settled": true, "thickest_mixed_layer_angstrom": 1.4, "contact_atoms": 68, "contact_atoms_over_3.6_angstrom_from_the_semiconductors": 44, "structure_from_the_learned_potential": {"lattice_angstrom": [[4.01, 4.01, 0.0], [-8.019, 8.019, 0.0], [1.175, -0.666, 41.564]], "species": ["Pd", "Pd", "Pd", "Ge", "Ge", "Ge", "Ge", "Ge", "Ge", "Pd", "Pd", "Pd", "Pd", "Pd", "Pd", "Ga", "Ga", "Ga", "Pd", "Ga", "Ga", "As", "As", "As", "As", "Ga", "Ga", "Ga", "Ga", "As", "As", "As", "As", "Ga", "Ga", "Ga", "Ga", "As", "As", "As", "As", "Ga", "Ga", "Ga", "Ga", "As", "As", "As", "As", "Ga", "Ga", "Ga", "Ga", "As", "As", "As", "As", "Ga", "Ga", "Ga", "Ga", "As", "As", "As", "As", "Ga", "Ga", "Ga", "Ga", "As", "As", "As", "As", "Ga", "Ga", "Ga", "Ga", "As", "As", "As", "As", "Pd", "Ga", "Ga", "Ga", "Ga", "Ga", "Pd", "Pd", "Pd", "Pd", "Pd", "Pd", "Ge", "Ge", "Ge", "Ge", "Ge", "Ge", "Pd", "Pd", "Pd", "Pd", "Pd", "Pd", "Ge", "Ge", "Ge", "Ge", "Ge", "Ge", "Pd", "Pd", "Pd", "Pd", "Pd", "Pd", "Ge", "Ge", "Ge", "Ge", "Ge", "Ge", "Pd", "Pd", "Pd", "Pd", "Pd", "Pd", "Ge", "Ge", "Ge", "Ge", "Ge", "Ge", "Pd", "Pd", "Pd"], "cartesian_positions_angstrom": [[-0.447, 2.333, -14.511], [-5.747, 7.592, -14.36], [-3.174, 5.048, -14.37], [-0.562, 4.836, -13.824], [2.141, 2.25, -13.765], [-3.229, 7.556, -13.626], [2.296, 5.101, -12.785], [-0.411, 7.768, -12.63], [-3.045, 10.477, -12.506], [0.795, 0.951, -12.22], [-1.858, 3.585, -12.14], [-4.475, 6.256, -11.892], [0.201, 5.524, -11.497], [2.723, 3.068, -11.397], [-2.61, 8.328, -11.244], [-5.133, 8.59, -10.88], [0.276, 2.966, -10.797], [-2.091, 5.826, -10.398], [-3.904, 4.01, -10.17], [-1.981, 2.215, -9.729], [-5.596, 5.938, -9.574], [2.057, 3.954, -8.818], [-5.968, 8.071, -8.533], [-2.08, 7.8, -8.497], [-2.025, 4.22, -8.339], [3.97, 3.991, -7.186], [0.149, 4.0, -7.16], [-0.042, 8.002, -7.011], [-4.063, 8.023, -7.033], [0.007, 1.99, -5.731], [0.018, 5.967, -5.67], [-4.032, 6.015, -5.635], [-4.005, 10.052, -5.682], [-6.015, 6.015, -4.253], [2.005, 2.005, -4.253], [2.005, 6.015, -4.253], [-2.005, 6.015, -4.253], [-6.015, 8.019, -2.835], [2.005, 4.01, -2.835], [-2.005, 4.01, -2.835], [-2.005, 8.019, -2.835], [-4.01, 4.01, -1.418], [-4.01, 8.019, -1.418], [4.01, 4.01, -1.418], [0.0, 4.01, -1.418], [-4.01, 6.015, 0.0], [-4.01, 10.024, 0.0], [0.0, 2.005, 0.0], [0.0, 6.015, 0.0], [2.005, 6.015, 1.418], [-2.005, 6.015, 1.418], [-6.015, 6.015, 1.418], [2.005, 2.005, 1.418], [-2.005, 4.01, 2.835], [-2.005, 8.019, 2.835], [-6.015, 8.019, 2.835], [2.005, 4.01, 2.835], [4.01, 4.01, 4.253], [0.0, 4.01, 4.253], [0.0, 8.019, 4.253], [-4.01, 8.019, 4.253], [0.011, 1.999, 5.668], [-0.001, 6.021, 5.68], [-4.032, 6.018, 5.679], [-4.002, 10.018, 5.683], [-1.987, 2.018, 7.079], [-2.027, 6.029, 7.074], [-6.008, 10.0, 7.087], [-6.022, 6.023, 7.122], [2.001, 3.996, 8.477], [-2.011, 4.037, 8.484], [-2.02, 8.014, 8.558], [-6.036, 8.02, 8.578], [0.005, 4.083, 9.885], [0.012, 7.894, 9.925], [-0.073, 0.086, 9.955], [-4.014, 7.957, 9.967], [-0.139, 2.132, 11.296], [0.412, 5.986, 11.414], [-3.905, 5.787, 11.475], [-3.916, 10.476, 11.834], [-4.348, 8.103, 12.358], [-1.706, 5.475, 12.471], [1.834, 1.997, 12.648], [-1.377, 2.112, 13.512], [-6.558, 7.563, 13.629], [-4.252, 4.871, 13.802], [0.083, 6.353, 14.086], [2.855, 3.666, 14.283], [-2.675, 9.091, 14.475], [-1.893, 4.312, 14.736], [0.797, 1.677, 14.995], [-4.596, 7.035, 15.072], [0.645, 4.204, 15.406], [-2.066, 6.841, 15.422], [-4.77, 9.572, 15.678], [0.813, 7.036, 16.486], [3.481, 4.406, 16.655], [-1.863, 9.781, 16.746], [-0.661, 3.002, 17.206], [-3.248, 5.556, 17.228], [-6.019, 8.309, 17.397], [-1.281, 7.597, 17.898], [-4.008, 10.315, 18.058], [1.358, 4.976, 17.918], [-1.188, 5.052, 18.592], [-3.839, 7.686, 18.591], [1.417, 2.438, 18.627], [-4.035, 4.874, 19.646], [-6.73, 7.57, 19.783], [-1.377, 2.234, 19.658], [0.069, 6.336, 20.309], [-2.577, 8.973, 20.32], [2.712, 3.688, 20.358], [-1.945, 4.335, 21.022], [-4.584, 6.966, 21.027], [0.7, 1.685, 21.066], [-2.027, 6.887, 21.682], [-4.707, 9.561, 21.648], [0.614, 4.251, 21.685], [0.781, 7.07, 22.744], [-1.862, 9.714, 22.749], [3.468, 4.393, 22.799], [-3.32, 5.621, 23.401], [-5.956, 8.27, 23.382], [-0.676, 2.981, 23.391], [-1.315, 7.617, 24.117], [-3.951, 10.272, 24.095], [1.332, 4.979, 24.107], [-1.228, 5.063, 24.773], [-3.868, 7.72, 24.783], [1.466, 2.382, 24.664], [-4.062, 4.885, 25.827], [-6.675, 7.519, 25.834], [-1.412, 2.261, 25.821], [0.047, 6.333, 26.514], [-2.591, 8.969, 26.544], [2.746, 3.656, 26.384]]}, "structure_relaxed_in_r2scan": {"lattice_angstrom": [[4.01, 4.01, 0.0], [-8.019, 8.019, 0.0], [1.159, -0.641, 41.536]], "species": ["Pd", "Pd", "Pd", "Ge", "Ge", "Ge", "Ge", "Ge", "Ge", "Pd", "Pd", "Pd", "Pd", "Pd", "Pd", "Ga", "Ga", "Ga", "Pd", "Ga", "Ga", "As", "As", "As", "As", "Ga", "Ga", "Ga", "Ga", "As", "As", "As", "As", "Ga", "Ga", "Ga", "Ga", "As", "As", "As", "As", "Ga", "Ga", "Ga", "Ga", "As", "As", "As", "As", "Ga", "Ga", "Ga", "Ga", "As", "As", "As", "As", "Ga", "Ga", "Ga", "Ga", "As", "As", "As", "As", "Ga", "Ga", "Ga", "Ga", "As", "As", "As", "As", "Ga", "Ga", "Ga", "Ga", "As", "As", "As", "As", "Pd", "Ga", "Ga", "Ga", "Ga", "Ga", "Pd", "Pd", "Pd", "Pd", "Pd", "Pd", "Ge", "Ge", "Ge", "Ge", "Ge", "Ge", "Pd", "Pd", "Pd", "Pd", "Pd", "Pd", "Ge", "Ge", "Ge", "Ge", "Ge", "Ge", "Pd", "Pd", "Pd", "Pd", "Pd", "Pd", "Ge", "Ge", "Ge", "Ge", "Ge", "Ge", "Pd", "Pd", "Pd", "Pd", "Pd", "Pd", "Ge", "Ge", "Ge", "Ge", "Ge", "Ge", "Pd", "Pd", "Pd"], "cartesian_positions_angstrom": [[-0.423, 2.307, -14.486], [-5.751, 7.599, -14.39], [-3.126, 5.0, -14.383], [-0.536, 4.818, -13.815], [2.142, 2.226, -13.782], [-3.22, 7.524, -13.654], [2.323, 5.065, -12.752], [-0.406, 7.788, -12.672], [-3.036, 10.437, -12.588], [0.838, 0.92, -12.205], [-1.805, 3.556, -12.094], [-4.524, 6.299, -11.93], [0.182, 5.546, -11.494], [2.796, 2.994, -11.399], [-2.618, 8.308, -11.237], [-5.126, 8.574, -10.822], [0.32, 2.925, -10.787], [-2.068, 5.86, -10.365], [-3.911, 4.081, -10.257], [-2.04, 2.251, -9.748], [-5.586, 5.913, -9.56], [2.043, 3.986, -8.809], [-5.978, 8.043, -8.512], [-2.087, 7.782, -8.456], [-2.024, 4.232, -8.328], [3.949, 4.009, -7.189], [0.154, 4.027, -7.157], [-0.038, 8.013, -7.005], [-4.068, 8.024, -7.02], [0.004, 2.004, -5.726], [0.018, 5.983, -5.653], [-4.033, 6.02, -5.62], [-4.014, 10.064, -5.678], [-6.015, 6.015, -4.253], [2.005, 2.005, -4.253], [2.005, 6.015, -4.253], [-2.005, 6.015, -4.253], [-6.015, 8.019, -2.835], [2.005, 4.01, -2.835], [-2.005, 4.01, -2.835], [-2.005, 8.019, -2.835], [-4.01, 4.01, -1.418], [-4.01, 8.019, -1.418], [4.01, 4.01, -1.418], [0.0, 4.01, -1.418], [-4.01, 6.015, 0.0], [-4.01, 10.024, 0.0], [0.0, 2.005, 0.0], [0.0, 6.015, 0.0], [2.005, 6.015, 1.418], [-2.005, 6.015, 1.418], [-6.015, 6.015, 1.418], [2.005, 2.005, 1.418], [-2.005, 4.01, 2.835], [-2.005, 8.019, 2.835], [-6.015, 8.019, 2.835], [2.005, 4.01, 2.835], [4.01, 4.01, 4.253], [0.0, 4.01, 4.253], [0.0, 8.019, 4.253], [-4.01, 8.019, 4.253], [0.009, 1.998, 5.665], [0.001, 6.02, 5.676], [-4.035, 6.021, 5.676], [-4.009, 10.019, 5.679], [-1.987, 2.008, 7.08], [-2.027, 6.027, 7.069], [-6.012, 10.002, 7.091], [-6.031, 6.023, 7.121], [2.002, 3.994, 8.481], [-2.007, 4.032, 8.466], [-2.025, 8.015, 8.541], [-6.046, 8.022, 8.571], [-0.001, 4.075, 9.885], [0.016, 7.903, 9.904], [-0.073, 0.056, 9.979], [-4.018, 7.946, 9.961], [-0.127, 2.122, 11.286], [0.397, 5.991, 11.378], [-3.884, 5.771, 11.472], [-3.916, 10.468, 11.859], [-4.308, 8.087, 12.342], [-1.701, 5.461, 12.496], [1.841, 1.968, 12.672], [-1.395, 2.139, 13.476], [-6.548, 7.569, 13.652], [-4.286, 4.833, 13.767], [0.11, 6.322, 14.085], [2.814, 3.69, 14.282], [-2.673, 9.067, 14.463], [-1.924, 4.324, 14.763], [0.73, 1.708, 14.966], [-4.58, 6.999, 15.051], [0.638, 4.227, 15.482], [-2.027, 6.852, 15.476], [-4.795, 9.577, 15.64], [0.825, 7.053, 16.534], [3.483, 4.4, 16.666], [-1.853, 9.779, 16.745], [-0.633, 2.975, 17.239], [-3.256, 5.589, 17.243], [-6.022, 8.316, 17.366], [-1.264, 7.605, 17.916], [-3.985, 10.315, 18.03], [1.361, 4.983, 17.941], [-1.202, 5.041, 18.632], [-3.863, 7.694, 18.62], [1.436, 2.406, 18.662], [-4.016, 4.898, 19.661], [-6.722, 7.577, 19.745], [-1.356, 2.237, 19.675], [0.078, 6.346, 20.316], [-2.581, 8.992, 20.307], [2.741, 3.672, 20.347], [-1.928, 4.334, 21.041], [-4.605, 7.001, 21.029], [0.735, 1.657, 21.067], [-2.019, 6.911, 21.672], [-4.686, 9.571, 21.668], [0.645, 4.255, 21.678], [0.78, 7.051, 22.731], [-1.879, 9.721, 22.723], [3.449, 4.385, 22.759], [-3.316, 5.62, 23.359], [-5.973, 8.282, 23.375], [-0.643, 2.963, 23.357], [-1.326, 7.63, 24.086], [-3.971, 10.284, 24.075], [1.347, 4.972, 24.103], [-1.227, 5.053, 24.734], [-3.87, 7.714, 24.75], [1.458, 2.381, 24.672], [-4.042, 4.905, 25.763], [-6.683, 7.545, 25.781], [-1.366, 2.269, 25.77], [0.046, 6.339, 26.472], [-2.588, 8.971, 26.518], [2.743, 3.648, 26.379]]}}, {"contact_face": "(001)", "contact_strains_percent": [-1.8, -4.3], "area_angstrom2": 96.5, "formula": "As42Ga50Ge50Pd61", "electron_barrier_eV": 0.64, "hole_barrier_eV": 0.58, "interface_energy_J_per_m2": 0.81, "rough_electron_barriers_at_the_semiconductors_upper_and_lower_faces_from_the_field_in_its_middle_eV": [0.71, 0.58], "depth_of_the_deepest_atom_whose_bonding_differs_from_the_bulks_angstrom": 4.1, "k_mesh": [6, 2, 1], "largest_force_eV_per_angstrom": 0.119, "relaxation_settled": true, "thickest_mixed_layer_angstrom": 0.9, "contact_atoms": 111, "contact_atoms_over_3.6_angstrom_from_the_semiconductors": 76, "structure_from_the_learned_potential": {"lattice_angstrom": [[4.01, 4.01, 0.0], [-12.029, 12.029, 0.0], [-1.317, 1.07, 39.64]], "species": ["Pd", "Pd", "Pd", "Pd", "Pd", "Ge", "Ge", "Ge", "Ge", "Ge", "Ge", "Ge", "Ge", "Ge", "Ge", "Pd", "Pd", "Pd", "Pd", "Pd", "Pd", "Pd", "Pd", "Pd", "Pd", "Ga", "Ga", "Ga", "Ga", "Pd", "Ga", "Ga", "Ga", "As", "As", "As", "As", "As", "As", "Ga", "Ga", "Ga", "Ga", "Ga", "Ga", "As", "As", "As", "As", "As", "As", "Ga", "Ga", "Ga", "Ga", "Ga", "Ga", "As", "As", "As", "As", "As", "As", "Ga", "Ga", "Ga", "Ga", "Ga", "Ga", "As", "As", "As", "As", "As", "As", "Ga", "Ga", "Ga", "Ga", "Ga", "Ga", "As", "As", "As", "As", "As", "As", "Ga", "Ga", "Ga", "Ga", "Ga", "Ga", "As", "As", "As", "As", "As", "As", "Ga", "Ga", "Ga", "Ga", "Ga", "Ga", "As", "As", "As", "As", "As", "As", "Ga", "Ga", "Ga", "Ga", "Ga", "Ga", "Ga", "Pd", "Pd", "Pd", "Pd", "Pd", "Pd", "Pd", "Pd", "Pd", "Pd", "Ge", "Ge", "Ge", "Ge", "Ge", "Ge", "Ge", "Ge", "Ge", "Ge", "Pd", "Pd", "Pd", "Pd", "Pd", "Pd", "Pd", "Pd", "Pd", "Pd", "Ge", "Ge", "Ge", "Ge", "Ge", "Ge", "Ge", "Ge", "Ge", "Ge", "Pd", "Pd", "Pd", "Pd", "Pd", "Pd", "Pd", "Pd", "Pd", "Pd", "Ge", "Ge", "Ge", "Ge", "Ge", "Ge", "Ge", "Ge", "Ge", "Ge", "Pd", "Pd", "Pd", "Pd", "Pd", "Pd", "Pd", "Pd", "Pd", "Pd", "Ge", "Ge", "Ge", "Ge", "Ge", "Ge", "Ge", "Ge", "Ge", "Ge", "Pd", "Pd", "Pd", "Pd", "Pd"], "cartesian_positions_angstrom": [[-3.898, 9.922, -14.693], [0.831, 5.209, -14.63], [-8.682, 14.773, -14.548], [-6.417, 12.489, -14.543], [-1.478, 7.58, -14.534], [-6.395, 9.924, -13.864], [0.881, 2.787, -13.81], [-3.975, 7.497, -13.774], [-8.816, 12.374, -13.648], [-1.591, 5.114, -13.669], [-6.612, 7.214, -12.999], [-1.868, 2.455, -12.928], [-11.521, 12.119, -12.812], [-9.198, 9.586, -12.664], [-4.378, 4.677, -12.563], [-5.02, 11.119, -12.285], [2.097, 4.074, -12.092], [-2.835, 8.902, -12.103], [-0.177, 6.251, -12.028], [-7.68, 13.804, -11.848], [0.104, 2.085, -11.493], [-7.041, 9.106, -11.497], [-4.725, 6.849, -11.389], [-2.275, 4.353, -11.309], [-9.511, 11.683, -11.288], [-7.007, 11.526, -10.807], [-2.228, 6.771, -10.609], [-4.78, 9.576, -10.324], [-9.685, 14.202, -10.242], [0.146, 4.369, -9.944], [2.133, 5.886, -9.931], [-2.36, 9.844, -9.688], [-6.469, 14.072, -9.618], [-5.976, 8.035, -8.69], [-2.093, 4.005, -8.687], [-9.992, 12.204, -8.556], [-6.04, 11.982, -8.488], [2.118, 3.859, -8.425], [-1.978, 7.856, -8.402], [-0.05, 4.01, -7.184], [-7.971, 8.055, -7.133], [-4.031, 7.961, -7.102], [-8.018, 12.033, -7.068], [-3.978, 3.978, -7.064], [-11.943, 12.098, -7.012], [-8.024, 10.028, -5.674], [-8.011, 14.051, -5.666], [-4.019, 5.988, -5.661], [-4.008, 10.019, -5.725], [-0.008, 2.069, -5.665], [0.015, 5.971, -5.688], [-6.015, 6.015, -4.253], [-6.015, 10.024, -4.253], [-2.005, 2.005, -4.253], [-2.005, 6.015, -4.253], [-10.024, 10.024, -4.253], [-10.024, 14.034, -4.253], [-6.015, 8.019, -2.835], [-6.015, 12.029, -2.835], [-2.005, 4.01, -2.835], [-2.005, 8.019, -2.835], [-10.024, 12.029, -2.835], [2.005, 4.01, -2.835], [-4.01, 4.01, -1.418], [-4.01, 8.019, -1.418], [0.0, 0.0, -1.418], [0.0, 4.01, -1.418], [-8.019, 8.019, -1.418], [-8.019, 12.029, -1.418], [-4.01, 6.015, 0.0], [-4.01, 10.024, 0.0], [0.0, 2.005, 0.0], [0.0, 6.015, 0.0], [-8.019, 10.024, 0.0], [-8.019, 14.034, 0.0], [-2.005, 2.005, 1.418], [-2.005, 6.015, 1.418], [-10.024, 10.024, 1.418], [2.005, 2.005, 1.418], [-6.015, 6.015, 1.418], [-6.015, 10.024, 1.418], [-2.005, 4.01, 2.835], [-2.005, 8.019, 2.835], [-10.024, 12.029, 2.835], [2.005, 4.01, 2.835], [-6.015, 8.019, 2.835], [-6.015, 12.029, 2.835], [0.0, 0.0, 4.253], [0.0, 4.01, 4.253], [-8.019, 8.019, 4.253], [-8.019, 12.029, 4.253], [-4.01, 4.01, 4.253], [-4.01, 8.019, 4.253], [-0.045, 2.011, 5.667], [0.047, 5.997, 5.69], [-8.031, 10.029, 5.665], [-8.068, 14.033, 5.668], [-3.96, 6.021, 5.661], [-4.005, 10.02, 5.718], [-10.052, 10.051, 7.034], [-5.944, 6.027, 7.08], [1.929, 2.039, 7.075], [-1.953, 5.91, 7.098], [-6.056, 9.961, 7.114], [-1.98, 2.044, 7.184], [-1.864, 7.97, 8.359], [-6.013, 12.061, 8.424], [-10.257, 12.015, 8.53], [2.057, 3.994, 8.548], [-2.05, 4.019, 8.687], [-6.05, 7.968, 8.671], [-8.102, 12.465, 9.559], [-3.844, 8.331, 9.654], [0.086, 4.255, 9.98], [-8.188, 15.692, 10.265], [-3.54, 10.749, 10.319], [-0.742, 8.162, 10.54], [-5.564, 12.914, 10.743], [-9.641, 11.388, 11.225], [-2.342, 4.205, 11.244], [-4.795, 6.635, 11.365], [-7.165, 9.047, 11.466], [-0.26, 1.941, 11.41], [-7.842, 13.653, 11.79], [-0.144, 6.062, 11.88], [-2.914, 8.824, 12.058], [1.86, 3.86, 12.026], [-5.127, 10.974, 12.248], [-2.57, 6.372, 12.422], [-7.603, 11.18, 12.641], [-10.214, 13.464, 12.65], [-5.245, 8.55, 12.926], [-0.498, 3.828, 12.945], [-3.149, 3.571, 13.597], [-10.416, 10.776, 13.584], [-5.508, 5.921, 13.734], [-0.86, 1.065, 13.727], [-7.956, 8.355, 13.821], [-1.584, 7.41, 14.479], [-8.82, 14.628, 14.448], [-6.519, 12.398, 14.503], [0.744, 5.184, 14.593], [-3.945, 9.86, 14.634], [-8.493, 10.361, 15.212], [-10.866, 12.696, 15.201], [-1.232, 3.088, 15.314], [-3.584, 5.432, 15.252], [-5.994, 7.872, 15.352], [-8.423, 12.77, 16.075], [1.254, 3.127, 16.02], [-1.188, 5.539, 16.126], [-3.516, 7.88, 16.07], [-6.005, 10.38, 16.024], [-5.706, 13.038, 16.944], [-8.112, 15.425, 16.928], [1.515, 5.8, 17.024], [-0.872, 8.199, 16.959], [-3.297, 10.617, 17.039], [-9.675, 11.477, 17.769], [-0.013, 1.844, 17.757], [-2.445, 4.246, 17.821], [-4.816, 6.635, 17.782], [-7.274, 9.109, 17.762], [-7.659, 13.482, 18.521], [2.001, 3.831, 18.527], [-0.446, 6.27, 18.572], [-2.806, 8.63, 18.539], [-5.27, 11.113, 18.543], [-7.726, 11.023, 19.341], [-10.115, 13.417, 19.336], [-0.467, 3.787, 19.335], [-2.896, 6.193, 19.364], [-5.301, 8.627, 19.288], [-10.384, 10.753, 20.235], [-0.752, 1.114, 20.236], [-3.158, 3.515, 20.286], [-5.558, 5.936, 20.226], [-7.992, 8.338, 20.271], [-6.47, 12.324, 21.046], [-8.82, 14.685, 21.044], [0.808, 5.056, 21.051], [-1.628, 7.503, 21.054], [-3.997, 9.853, 21.017], [-8.467, 10.305, 21.822], [-10.834, 12.702, 21.798], [-1.195, 3.047, 21.816], [-3.627, 5.494, 21.806], [-6.006, 7.864, 21.778], [-8.394, 12.746, 22.648], [1.26, 3.126, 22.622], [-1.156, 5.526, 22.578], [-3.574, 7.933, 22.636], [-5.968, 10.344, 22.539], [-5.732, 13.047, 23.56], [-8.112, 15.439, 23.493], [1.535, 5.798, 23.551], [-0.9, 8.221, 23.498], [-3.237, 10.57, 23.495], [-9.717, 11.523, 24.377], [-0.004, 1.835, 24.332], [-2.453, 4.276, 24.288], [-4.806, 6.626, 24.362], [-7.229, 9.031, 24.231]]}, "structure_relaxed_in_r2scan": {"lattice_angstrom": [[4.01, 4.01, 0.0], [-12.029, 12.029, 0.0], [-1.283, 1.078, 39.56]], "species": ["Pd", "Pd", "Pd", "Pd", "Pd", "Ge", "Ge", "Ge", "Ge", "Ge", "Ge", "Ge", "Ge", "Ge", "Ge", "Pd", "Pd", "Pd", "Pd", "Pd", "Pd", "Pd", "Pd", "Pd", "Pd", "Ga", "Ga", "Ga", "Ga", "Pd", "Ga", "Ga", "Ga", "As", "As", "As", "As", "As", "As", "Ga", "Ga", "Ga", "Ga", "Ga", "Ga", "As", "As", "As", "As", "As", "As", "Ga", "Ga", "Ga", "Ga", "Ga", "Ga", "As", "As", "As", "As", "As", "As", "Ga", "Ga", "Ga", "Ga", "Ga", "Ga", "As", "As", "As", "As", "As", "As", "Ga", "Ga", "Ga", "Ga", "Ga", "Ga", "As", "As", "As", "As", "As", "As", "Ga", "Ga", "Ga", "Ga", "Ga", "Ga", "As", "As", "As", "As", "As", "As", "Ga", "Ga", "Ga", "Ga", "Ga", "Ga", "As", "As", "As", "As", "As", "As", "Ga", "Ga", "Ga", "Ga", "Ga", "Ga", "Ga", "Pd", "Pd", "Pd", "Pd", "Pd", "Pd", "Pd", "Pd", "Pd", "Pd", "Ge", "Ge", "Ge", "Ge", "Ge", "Ge", "Ge", "Ge", "Ge", "Ge", "Pd", "Pd", "Pd", "Pd", "Pd", "Pd", "Pd", "Pd", "Pd", "Pd", "Ge", "Ge", "Ge", "Ge", "Ge", "Ge", "Ge", "Ge", "Ge", "Ge", "Pd", "Pd", "Pd", "Pd", "Pd", "Pd", "Pd", "Pd", "Pd", "Pd", "Ge", "Ge", "Ge", "Ge", "Ge", "Ge", "Ge", "Ge", "Ge", "Ge", "Pd", "Pd", "Pd", "Pd", "Pd", "Pd", "Pd", "Pd", "Pd", "Pd", "Ge", "Ge", "Ge", "Ge", "Ge", "Ge", "Ge", "Ge", "Ge", "Ge", "Pd", "Pd", "Pd", "Pd", "Pd"], "cartesian_positions_angstrom": [[-3.951, 9.944, -14.642], [0.787, 5.203, -14.64], [-8.764, 14.795, -14.514], [-6.408, 12.459, -14.479], [-1.514, 7.574, -14.512], [-6.398, 9.909, -13.81], [0.813, 2.796, -13.854], [-4.008, 7.542, -13.743], [-8.833, 12.38, -13.657], [-1.603, 5.115, -13.687], [-6.627, 7.219, -12.949], [-1.906, 2.47, -12.986], [-11.548, 12.128, -12.83], [-9.156, 9.598, -12.642], [-4.416, 4.631, -12.531], [-5.029, 11.124, -12.244], [2.021, 4.069, -12.074], [-2.872, 8.903, -12.016], [-0.183, 6.203, -11.998], [-7.681, 13.801, -11.83], [0.04, 2.095, -11.504], [-7.006, 9.117, -11.391], [-4.704, 6.791, -11.371], [-2.26, 4.323, -11.288], [-9.557, 11.75, -11.241], [-7.058, 11.538, -10.818], [-2.22, 6.78, -10.607], [-4.846, 9.904, -10.068], [-9.725, 14.202, -10.269], [0.132, 4.352, -9.895], [2.034, 5.979, -9.933], [-2.384, 9.856, -9.676], [-6.413, 14.065, -9.626], [-6.0, 8.074, -8.703], [-2.114, 4.068, -8.636], [-9.982, 12.213, -8.518], [-6.006, 11.981, -8.464], [2.18, 3.885, -8.477], [-1.988, 7.854, -8.392], [-0.017, 4.001, -7.207], [-7.942, 8.046, -7.127], [-4.056, 7.961, -7.118], [-8.004, 12.02, -7.06], [-3.999, 3.958, -7.041], [-11.925, 12.081, -7.002], [-8.017, 10.018, -5.66], [-8.011, 14.039, -5.659], [-4.023, 5.987, -5.661], [-4.004, 10.016, -5.715], [0.0, 2.061, -5.668], [0.019, 5.953, -5.678], [-6.015, 6.015, -4.253], [-6.015, 10.024, -4.253], [-2.005, 2.005, -4.253], [-2.005, 6.015, -4.253], [-10.024, 10.024, -4.253], [-10.024, 14.034, -4.253], [-6.015, 8.019, -2.835], [-6.015, 12.029, -2.835], [-2.005, 4.01, -2.835], [-2.005, 8.019, -2.835], [-10.024, 12.029, -2.835], [2.005, 4.01, -2.835], [-4.01, 4.01, -1.418], [-4.01, 8.019, -1.418], [0.0, 0.0, -1.418], [0.0, 4.01, -1.418], [-8.019, 8.019, -1.418], [-8.019, 12.029, -1.418], [-4.01, 6.015, 0.0], [-4.01, 10.024, 0.0], [0.0, 2.005, 0.0], [0.0, 6.015, 0.0], [-8.019, 10.024, 0.0], [-8.019, 14.034, 0.0], [-2.005, 2.005, 1.418], [-2.005, 6.015, 1.418], [-10.024, 10.024, 1.418], [2.005, 2.005, 1.418], [-6.015, 6.015, 1.418], [-6.015, 10.024, 1.418], [-2.005, 4.01, 2.835], [-2.005, 8.019, 2.835], [-10.024, 12.029, 2.835], [2.005, 4.01, 2.835], [-6.015, 8.019, 2.835], [-6.015, 12.029, 2.835], [0.0, 0.0, 4.253], [0.0, 4.01, 4.253], [-8.019, 8.019, 4.253], [-8.019, 12.029, 4.253], [-4.01, 4.01, 4.253], [-4.01, 8.019, 4.253], [-0.035, 2.006, 5.668], [0.061, 5.994, 5.68], [-8.02, 10.024, 5.662], [-8.068, 14.034, 5.663], [-3.963, 6.026, 5.664], [-4.003, 10.017, 5.711], [-10.049, 10.04, 7.029], [-5.951, 6.044, 7.1], [1.938, 2.03, 7.087], [-1.941, 5.922, 7.085], [-6.041, 9.947, 7.124], [-1.973, 2.042, 7.194], [-1.84, 7.972, 8.358], [-6.013, 12.045, 8.423], [-10.274, 12.005, 8.504], [2.034, 3.978, 8.559], [-2.051, 4.029, 8.642], [-6.092, 7.988, 8.693], [-8.104, 12.405, 9.569], [-3.846, 8.318, 9.636], [0.049, 4.286, 9.992], [-8.228, 15.718, 10.3], [-3.802, 10.76, 10.14], [-0.741, 8.149, 10.553], [-5.561, 12.977, 10.757], [-9.752, 11.467, 11.194], [-2.307, 4.169, 11.21], [-4.772, 6.624, 11.337], [-7.153, 8.981, 11.376], [-0.202, 1.968, 11.434], [-7.834, 13.638, 11.783], [-0.134, 6.062, 11.87], [-2.898, 8.835, 11.985], [1.871, 3.934, 12.068], [-5.152, 10.992, 12.224], [-2.579, 6.376, 12.423], [-7.638, 11.113, 12.623], [-10.199, 13.495, 12.745], [-5.236, 8.56, 12.899], [-0.524, 3.838, 12.982], [-3.146, 3.541, 13.621], [-10.418, 10.76, 13.604], [-5.551, 5.942, 13.713], [-0.825, 1.112, 13.798], [-7.939, 8.346, 13.791], [-1.59, 7.441, 14.47], [-8.823, 14.682, 14.476], [-6.486, 12.355, 14.463], [0.775, 5.165, 14.595], [-3.964, 9.896, 14.599], [-8.485, 10.348, 15.182], [-10.821, 12.678, 15.238], [-1.242, 3.105, 15.348], [-3.602, 5.46, 15.201], [-6.001, 7.888, 15.34], [-8.387, 12.763, 16.066], [1.25, 3.124, 16.047], [-1.195, 5.558, 16.112], [-3.526, 7.914, 16.05], [-5.999, 10.378, 16.024], [-5.704, 13.052, 16.921], [-8.098, 15.421, 16.946], [1.509, 5.804, 17.022], [-0.862, 8.215, 16.937], [-3.302, 10.619, 17.006], [-9.671, 11.476, 17.76], [-0.01, 1.832, 17.745], [-2.451, 4.246, 17.794], [-4.837, 6.652, 17.748], [-7.266, 9.099, 17.742], [-7.646, 13.469, 18.517], [1.992, 3.836, 18.526], [-0.448, 6.269, 18.56], [-2.818, 8.647, 18.514], [-5.274, 11.117, 18.518], [-7.718, 11.024, 19.324], [-10.101, 13.418, 19.32], [-0.471, 3.787, 19.305], [-2.901, 6.204, 19.312], [-5.3, 8.635, 19.269], [-10.378, 10.757, 20.216], [-0.732, 1.113, 20.217], [-3.158, 3.522, 20.244], [-5.563, 5.958, 20.194], [-7.997, 8.348, 20.239], [-6.46, 12.331, 21.024], [-8.807, 14.692, 21.011], [0.821, 5.061, 21.003], [-1.631, 7.522, 20.986], [-4.0, 9.872, 20.978], [-8.451, 10.308, 21.796], [-10.822, 12.701, 21.783], [-1.187, 3.062, 21.767], [-3.618, 5.513, 21.745], [-6.011, 7.884, 21.752], [-8.39, 12.757, 22.62], [1.266, 3.123, 22.574], [-1.155, 5.549, 22.498], [-3.577, 7.934, 22.593], [-5.96, 10.351, 22.511], [-5.724, 13.049, 23.504], [-8.103, 15.433, 23.473], [1.535, 5.809, 23.47], [-0.91, 8.253, 23.421], [-3.256, 10.588, 23.451], [-9.68, 11.512, 24.352], [-0.011, 1.834, 24.261], [-2.466, 4.294, 24.174], [-4.826, 6.658, 24.338], [-7.239, 9.048, 24.183]]}}, {"contact_face": "(001)", "contact_strains_percent": [0.8, -6.9], "area_angstrom2": 96.5, "formula": "As42Ga49Ge50Pd62", "electron_barrier_eV": 0.76, "hole_barrier_eV": 0.47, "interface_energy_J_per_m2": 0.88, "rough_electron_barriers_at_the_semiconductors_upper_and_lower_faces_from_the_field_in_its_middle_eV": [0.86, 0.66], "k_mesh": [4, 4, 1], "largest_force_eV_per_angstrom": 0.084, "relaxation_settled": true, "thickest_mixed_layer_angstrom": 1.3, "contact_atoms": 112, "contact_atoms_over_3.6_angstrom_from_the_semiconductors": 75, "structure_from_the_learned_potential": {"lattice_angstrom": [[4.01, 8.019, 0.0], [-8.019, 8.019, 0.0], [-4.05, -0.558, 39.431]], "species": ["Pd", "Pd", "Pd", "Pd", "Pd", "Ge", "Ge", "Ge", "Ge", "Ge", "Ge", "Ge", "Ge", "Ge", "Ge", "Pd", "Pd", "Pd", "Pd", "Pd", "Pd", "Pd", "Pd", "Pd", "Pd", "Ga", "Ga", "Ga", "Ga", "Ga", "Ga", "Pd", "As", "As", "As", "As", "As", "As", "Ga", "Ga", "Ga", "Ga", "Ga", "Ga", "As", "As", "As", "As", "As", "As", "Ga", "Ga", "Ga", "Ga", "Ga", "Ga", "As", "As", "As", "As", "As", "As", "Ga", "Ga", "Ga", "Ga", "Ga", "Ga", "As", "As", "As", "As", "As", "As", "Ga", "Ga", "Ga", "Ga", "Ga", "Ga", "As", "As", "As", "As", "As", "As", "Ga", "Ga", "Ga", "Ga", "Ga", "Ga", "As", "As", "As", "As", "As", "As", "Ga", "Ga", "Ga", "Ga", "Ga", "Ga", "As", "As", "As", "As", "As", "As", "Ga", "Ga", "Pd", "Ga", "Ga", "Ga", "Ga", "Ga", "Pd", "Pd", "Pd", "Pd", "Pd", "Pd", "Pd", "Pd", "Pd", "Pd", "Ge", "Ge", "Ge", "Ge", "Ge", "Ge", "Ge", "Ge", "Ge", "Ge", "Pd", "Pd", "Pd", "Pd", "Pd", "Pd", "Pd", "Pd", "Pd", "Pd", "Ge", "Ge", "Ge", "Ge", "Ge", "Ge", "Ge", "Ge", "Ge", "Ge", "Pd", "Pd", "Pd", "Pd", "Pd", "Pd", "Pd", "Pd", "Pd", "Pd", "Ge", "Ge", "Ge", "Ge", "Ge", "Ge", "Ge", "Ge", "Ge", "Ge", "Pd", "Pd", "Pd", "Pd", "Pd", "Pd", "Pd", "Pd", "Pd", "Pd", "Ge", "Ge", "Ge", "Ge", "Ge", "Ge", "Ge", "Ge", "Ge", "Ge", "Pd", "Pd", "Pd", "Pd", "Pd"], "cartesian_positions_angstrom": [[-4.199, 6.078, -14.47], [-6.645, 10.895, -14.41], [-3.518, 12.436, -14.334], [2.2, 9.26, -14.288], [-1.039, 7.611, -14.248], [-6.614, 6.778, -13.671], [-3.41, 8.338, -13.605], [-0.165, 9.95, -13.558], [-0.945, 3.556, -13.524], [2.118, 5.264, -13.418], [-5.915, 9.287, -12.745], [-3.419, 4.474, -12.715], [-2.763, 10.976, -12.443], [2.968, 7.763, -12.388], [-0.303, 6.171, -12.243], [-1.693, 13.234, -12.111], [-5.179, 11.582, -11.897], [-2.809, 6.726, -11.865], [0.609, 8.444, -11.82], [-0.106, 1.998, -11.803], [-3.976, 9.168, -11.242], [-0.492, 10.9, -11.155], [-6.834, 7.597, -11.144], [-1.526, 4.303, -11.124], [1.911, 6.144, -10.744], [-1.593, 8.729, -10.606], [-3.761, 13.323, -10.644], [1.855, 9.986, -10.141], [-6.357, 10.172, -9.963], [-4.933, 6.2, -9.918], [-2.46, 6.066, -9.441], [-3.917, 11.272, -9.292], [-1.528, 11.903, -9.063], [1.768, 4.318, -8.776], [1.992, 7.902, -8.768], [-6.015, 8.107, -8.592], [-1.944, 3.895, -8.47], [-1.927, 8.092, -8.273], [3.936, 8.004, -7.228], [-0.022, 11.968, -7.116], [0.172, 7.991, -7.089], [-4.048, 8.083, -7.045], [0.025, 3.998, -7.032], [-4.257, 12.108, -7.071], [0.007, 1.952, -5.702], [0.02, 6.009, -5.65], [0.023, 9.996, -5.665], [-4.031, 6.0, -5.708], [-4.036, 10.092, -5.665], [-4.012, 14.078, -5.709], [-6.015, 6.015, -4.253], [-6.015, 10.024, -4.253], [2.005, 6.015, -4.253], [-2.005, 2.005, -4.253], [-2.005, 6.015, -4.253], [-2.005, 10.024, -4.253], [-6.015, 8.019, -2.835], [2.005, 4.01, -2.835], [2.005, 8.019, -2.835], [-2.005, 4.01, -2.835], [-2.005, 8.019, -2.835], [-2.005, 12.029, -2.835], [-4.01, 4.01, -1.418], [-4.01, 8.019, -1.418], [-4.01, 12.029, -1.418], [0.0, 0.0, -1.418], [0.0, 4.01, -1.418], [0.0, 8.019, -1.418], [-4.01, 6.015, 0.0], [-4.01, 10.024, 0.0], [-4.01, 14.034, 0.0], [0.0, 2.005, 0.0], [0.0, 6.015, 0.0], [0.0, 10.024, 0.0], [-2.005, 2.005, 1.418], [-2.005, 6.015, 1.418], [-2.005, 10.024, 1.418], [-6.015, 6.015, 1.418], [-6.015, 10.024, 1.418], [2.005, 6.015, 1.418], [-2.005, 4.01, 2.835], [-2.005, 8.019, 2.835], [-2.005, 12.029, 2.835], [-6.015, 8.019, 2.835], [2.005, 4.01, 2.835], [2.005, 8.019, 2.835], [0.0, 0.0, 4.253], [0.0, 4.01, 4.253], [0.0, 8.019, 4.253], [-4.01, 4.01, 4.253], [-4.01, 8.019, 4.253], [-4.01, 12.029, 4.253], [-0.007, 1.976, 5.63], [0.027, 6.034, 5.673], [-0.002, 10.015, 5.678], [-4.072, 6.02, 5.714], [-4.105, 10.017, 5.644], [-3.912, 14.058, 5.719], [-2.096, 10.008, 6.975], [-2.031, 6.039, 7.027], [2.077, 6.152, 7.058], [2.05, 9.919, 7.073], [-6.097, 9.946, 7.124], [-5.979, 6.053, 7.344], [1.989, 4.074, 8.306], [-1.972, 3.96, 8.366], [-2.046, 8.075, 8.467], [2.163, 8.021, 8.646], [-2.064, 11.838, 8.662], [-5.982, 8.158, 8.883], [0.106, 11.175, 9.598], [0.012, 4.616, 9.627], [-3.89, 8.917, 9.94], [0.008, 8.396, 9.898], [-5.192, 11.614, 10.52], [-2.376, 13.804, 10.647], [-2.906, 6.814, 10.746], [-0.67, 2.082, 10.836], [-2.792, 11.3, 11.142], [-6.288, 9.431, 11.273], [2.333, 7.842, 11.27], [-0.542, 6.293, 11.362], [-4.078, 4.748, 11.523], [0.96, 10.181, 11.804], [-1.657, 8.761, 12.007], [0.702, 3.914, 12.039], [-4.422, 13.455, 12.071], [-5.051, 7.187, 12.238], [-3.998, 9.432, 12.564], [-1.81, 4.382, 12.548], [-7.539, 7.726, 12.664], [1.388, 6.212, 12.878], [-1.096, 11.031, 12.95], [2.023, 8.854, 13.666], [-6.67, 10.271, 13.721], [-3.516, 11.939, 13.731], [-1.062, 7.125, 13.761], [-4.315, 5.62, 13.931], [-0.976, 3.099, 14.495], [-3.351, 7.931, 14.547], [-2.719, 14.267, 14.543], [2.133, 4.614, 14.597], [-0.303, 9.429, 14.624], [-1.472, 11.884, 15.368], [0.044, 0.617, 15.216], [-2.239, 5.455, 15.293], [-4.641, 10.263, 15.258], [1.027, 7.11, 15.324], [-3.073, 3.15, 16.016], [-5.532, 7.977, 15.964], [0.106, 4.784, 16.05], [-2.317, 9.58, 16.119], [-4.711, 14.347, 16.074], [0.186, 8.622, 17.098], [-2.242, 13.459, 17.087], [-0.622, 2.2, 17.003], [-3.026, 7.011, 17.031], [-5.432, 11.776, 17.055], [2.56, 7.915, 17.818], [-3.871, 4.694, 17.792], [-6.32, 9.478, 17.77], [-0.672, 6.312, 17.81], [-3.069, 11.136, 17.851], [1.374, 10.328, 18.562], [-5.049, 7.12, 18.547], [0.528, 3.885, 18.552], [-1.898, 8.701, 18.588], [-4.315, 13.501, 18.586], [-1.002, 11.011, 19.31], [-7.427, 7.788, 19.308], [-1.826, 4.622, 19.318], [-4.257, 9.426, 19.322], [1.369, 6.209, 19.316], [2.117, 8.765, 20.331], [-4.286, 5.543, 20.305], [-6.71, 10.34, 20.302], [-1.116, 7.159, 20.341], [-3.524, 11.976, 20.363], [-0.233, 9.474, 21.072], [-2.607, 14.292, 21.065], [-1.034, 3.072, 21.066], [-3.49, 7.858, 21.083], [2.098, 4.629, 21.073], [-1.441, 11.869, 21.818], [0.17, 0.646, 21.819], [-2.261, 5.474, 21.862], [-4.682, 10.261, 21.851], [0.937, 7.057, 21.828], [-3.101, 3.172, 22.582], [-5.508, 7.949, 22.637], [0.081, 4.76, 22.619], [-2.295, 9.54, 22.568], [-4.701, 14.348, 22.51], [0.15, 8.594, 23.593], [-2.166, 13.414, 23.586], [-0.618, 2.2, 23.56], [-3.059, 7.029, 23.634], [-5.467, 11.797, 23.615], [2.542, 7.913, 24.232], [-3.862, 4.714, 24.386], [-6.287, 9.49, 24.397], [-0.736, 6.278, 24.398], [-3.047, 11.094, 24.301]]}, "structure_relaxed_in_r2scan": {"lattice_angstrom": [[4.01, 8.019, 0.0], [-8.019, 8.019, 0.0], [-4.052, -0.545, 39.454]], "species": ["Pd", "Pd", "Pd", "Pd", "Pd", "Ge", "Ge", "Ge", "Ge", "Ge", "Ge", "Ge", "Ge", "Ge", "Ge", "Pd", "Pd", "Pd", "Pd", "Pd", "Pd", "Pd", "Pd", "Pd", "Pd", "Ga", "Ga", "Ga", "Ga", "Ga", "Ga", "Pd", "As", "As", "As", "As", "As", "As", "Ga", "Ga", "Ga", "Ga", "Ga", "Ga", "As", "As", "As", "As", "As", "As", "Ga", "Ga", "Ga", "Ga", "Ga", "Ga", "As", "As", "As", "As", "As", "As", "Ga", "Ga", "Ga", "Ga", "Ga", "Ga", "As", "As", "As", "As", "As", "As", "Ga", "Ga", "Ga", "Ga", "Ga", "Ga", "As", "As", "As", "As", "As", "As", "Ga", "Ga", "Ga", "Ga", "Ga", "Ga", "As", "As", "As", "As", "As", "As", "Ga", "Ga", "Ga", "Ga", "Ga", "Ga", "As", "As", "As", "As", "As", "As", "Ga", "Ga", "Pd", "Ga", "Ga", "Ga", "Ga", "Ga", "Pd", "Pd", "Pd", "Pd", "Pd", "Pd", "Pd", "Pd", "Pd", "Pd", "Ge", "Ge", "Ge", "Ge", "Ge", "Ge", "Ge", "Ge", "Ge", "Ge", "Pd", "Pd", "Pd", "Pd", "Pd", "Pd", "Pd", "Pd", "Pd", "Pd", "Ge", "Ge", "Ge", "Ge", "Ge", "Ge", "Ge", "Ge", "Ge", "Ge", "Pd", "Pd", "Pd", "Pd", "Pd", "Pd", "Pd", "Pd", "Pd", "Pd", "Ge", "Ge", "Ge", "Ge", "Ge", "Ge", "Ge", "Ge", "Ge", "Ge", "Pd", "Pd", "Pd", "Pd", "Pd", "Pd", "Pd", "Pd", "Pd", "Pd", "Ge", "Ge", "Ge", "Ge", "Ge", "Ge", "Ge", "Ge", "Ge", "Ge", "Pd", "Pd", "Pd", "Pd", "Pd"], "cartesian_positions_angstrom": [[-4.209, 6.052, -14.482], [-6.66, 10.874, -14.417], [-3.466, 12.414, -14.353], [2.213, 9.243, -14.298], [-1.032, 7.584, -14.258], [-6.586, 6.792, -13.696], [-3.402, 8.331, -13.579], [-0.154, 9.92, -13.562], [-0.936, 3.552, -13.511], [2.109, 5.253, -13.429], [-5.928, 9.293, -12.726], [-3.401, 4.482, -12.708], [-2.768, 10.974, -12.398], [2.956, 7.734, -12.369], [-0.27, 6.172, -12.215], [-1.689, 13.233, -12.152], [-5.178, 11.59, -11.906], [-2.787, 6.727, -11.837], [0.632, 8.441, -11.795], [-0.138, 1.983, -11.785], [-3.992, 9.158, -11.202], [-0.476, 10.894, -11.175], [-6.831, 7.592, -11.134], [-1.513, 4.305, -11.106], [1.905, 6.125, -10.621], [-1.579, 8.742, -10.593], [-3.754, 13.343, -10.667], [1.87, 10.008, -10.102], [-6.355, 10.187, -9.967], [-4.953, 6.203, -9.95], [-2.457, 6.025, -9.431], [-3.882, 11.314, -9.322], [-1.512, 11.899, -9.075], [1.755, 4.296, -8.732], [1.977, 7.932, -8.758], [-6.033, 8.126, -8.592], [-1.943, 3.872, -8.423], [-1.951, 8.064, -8.277], [3.929, 8.01, -7.229], [-0.044, 11.985, -7.112], [0.156, 8.008, -7.091], [-4.067, 8.094, -7.054], [0.021, 4.021, -7.01], [-4.271, 12.1, -7.081], [0.006, 1.961, -5.697], [0.014, 6.034, -5.637], [0.019, 10.009, -5.659], [-4.033, 6.014, -5.705], [-4.033, 10.094, -5.658], [-4.01, 14.079, -5.705], [-6.015, 6.015, -4.253], [-6.015, 10.024, -4.253], [2.005, 6.015, -4.253], [-2.005, 2.005, -4.253], [-2.005, 6.015, -4.253], [-2.005, 10.024, -4.253], [-6.015, 8.019, -2.835], [2.005, 4.01, -2.835], [2.005, 8.019, -2.835], [-2.005, 4.01, -2.835], [-2.005, 8.019, -2.835], [-2.005, 12.029, -2.835], [-4.01, 4.01, -1.418], [-4.01, 8.019, -1.418], [-4.01, 12.029, -1.418], [0.0, 0.0, -1.418], [0.0, 4.01, -1.418], [0.0, 8.019, -1.418], [-4.01, 6.015, 0.0], [-4.01, 10.024, 0.0], [-4.01, 14.034, 0.0], [0.0, 2.005, 0.0], [0.0, 6.015, 0.0], [0.0, 10.024, 0.0], [-2.005, 2.005, 1.418], [-2.005, 6.015, 1.418], [-2.005, 10.024, 1.418], [-6.015, 6.015, 1.418], [-6.015, 10.024, 1.418], [2.005, 6.015, 1.418], [-2.005, 4.01, 2.835], [-2.005, 8.019, 2.835], [-2.005, 12.029, 2.835], [-6.015, 8.019, 2.835], [2.005, 4.01, 2.835], [2.005, 8.019, 2.835], [0.0, 0.0, 4.253], [0.0, 4.01, 4.253], [0.0, 8.019, 4.253], [-4.01, 4.01, 4.253], [-4.01, 8.019, 4.253], [-4.01, 12.029, 4.253], [-0.009, 1.986, 5.619], [0.024, 6.039, 5.67], [0.005, 10.022, 5.658], [-4.086, 6.028, 5.711], [-4.108, 10.032, 5.624], [-3.911, 14.059, 5.723], [-2.09, 10.032, 6.94], [-2.044, 6.078, 7.018], [2.079, 6.168, 7.057], [2.043, 9.924, 7.067], [-6.091, 9.989, 7.096], [-5.993, 6.071, 7.374], [1.934, 4.1, 8.295], [-1.998, 3.988, 8.324], [-2.027, 8.123, 8.41], [2.157, 8.026, 8.632], [-2.06, 11.834, 8.657], [-5.986, 8.25, 8.828], [0.11, 11.171, 9.577], [-0.049, 4.614, 9.627], [-3.855, 8.85, 9.932], [-0.013, 8.306, 9.911], [-5.218, 11.617, 10.478], [-2.363, 13.698, 10.775], [-2.872, 6.788, 10.743], [-0.679, 2.07, 10.8], [-2.871, 11.25, 11.131], [-6.278, 9.405, 11.217], [2.358, 7.836, 11.292], [-0.563, 6.254, 11.386], [-4.003, 4.735, 11.541], [0.932, 10.138, 11.738], [-1.69, 8.739, 12.024], [0.701, 3.878, 12.016], [-4.47, 13.419, 12.088], [-5.004, 7.165, 12.214], [-4.036, 9.42, 12.602], [-1.776, 4.276, 12.564], [-7.509, 7.686, 12.641], [1.361, 6.189, 12.89], [-1.101, 11.002, 12.913], [2.038, 8.846, 13.661], [-6.668, 10.251, 13.701], [-3.495, 11.948, 13.741], [-1.078, 7.116, 13.779], [-4.299, 5.593, 13.935], [-0.972, 3.079, 14.56], [-3.4, 7.895, 14.566], [-2.708, 14.263, 14.55], [2.128, 4.597, 14.603], [-0.253, 9.438, 14.608], [-1.458, 11.878, 15.383], [0.083, 0.613, 15.227], [-2.238, 5.469, 15.35], [-4.642, 10.254, 15.25], [0.995, 7.079, 15.343], [-3.062, 3.16, 16.033], [-5.532, 7.97, 15.983], [0.113, 4.764, 16.086], [-2.309, 9.561, 16.091], [-4.715, 14.351, 16.068], [0.181, 8.634, 17.084], [-2.254, 13.448, 17.08], [-0.611, 2.167, 17.025], [-3.022, 7.009, 17.069], [-5.43, 11.787, 17.057], [2.523, 7.887, 17.816], [-3.882, 4.686, 17.81], [-6.286, 9.49, 17.788], [-0.633, 6.318, 17.83], [-3.074, 11.114, 17.822], [1.374, 10.319, 18.572], [-5.078, 7.102, 18.574], [0.515, 3.867, 18.587], [-1.88, 8.698, 18.598], [-4.298, 13.496, 18.606], [-1.009, 11.012, 19.314], [-7.443, 7.807, 19.305], [-1.826, 4.625, 19.32], [-4.24, 9.415, 19.336], [1.381, 6.188, 19.347], [2.123, 8.767, 20.324], [-4.29, 5.547, 20.321], [-6.695, 10.34, 20.326], [-1.089, 7.158, 20.351], [-3.508, 11.959, 20.343], [-0.228, 9.482, 21.06], [-2.634, 14.282, 21.032], [-1.033, 3.067, 21.06], [-3.45, 7.862, 21.086], [2.126, 4.629, 21.09], [-1.45, 11.869, 21.832], [0.161, 0.641, 21.832], [-2.256, 5.467, 21.867], [-4.641, 10.262, 21.859], [0.973, 7.074, 21.845], [-3.102, 3.164, 22.588], [-5.507, 7.936, 22.62], [0.088, 4.763, 22.627], [-2.266, 9.53, 22.6], [-4.679, 14.339, 22.536], [0.169, 8.58, 23.608], [-2.174, 13.424, 23.587], [-0.61, 2.218, 23.571], [-3.05, 7.007, 23.656], [-5.453, 11.759, 23.632], [2.579, 7.926, 24.233], [-3.875, 4.695, 24.37], [-6.293, 9.454, 24.382], [-0.728, 6.261, 24.412], [-3.043, 11.091, 24.313]]}}], "notes_on_the_results": {"notes": ["the search could add or remove atoms at the chemical potentials given, as if from a reservoir, and the interface energy includes what that gained; had the two crystals been their only source, with pure elements left over, the same cells would give 1.54 J/m², or less if those elements reacted in turn", "the calculated gap is 0.2 to 0.4 eV narrower than the measured one"]}, "run_times": ["structure search with the learned potential PET-MAD, 4 runs (138 to 203 atoms): 736 to 1,300 s each on 16 vCPUs (AMD EPYC).", "r²SCAN relaxation in our DFT code (138 atoms): 756 s on 16 vCPUs (AMD EPYC).", "r²SCAN single point in our DFT code (138 atoms): 1,180 s on 16 vCPUs (Intel Xeon).", "r²SCAN relaxation in our DFT code, 2 runs (203 atoms): 266 to 418 s each on 60 vCPUs (Intel Xeon).", "r²SCAN single point in our DFT code, 2 runs (203 atoms): 314 to 539 s each on 60 vCPUs (Intel Xeon)."]}